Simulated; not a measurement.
{"formula": "ZrTiPd6", "space_group": "P4/mmm", "property": "plasma frequency and Fermi velocity", "method": {"name": "r²SCAN", "program": "The DFT code and BoltzTraP2 26.3.1", "known_error": "In our tests on 28 metals, its plasma frequencies missed the measured ones by 13% in the median and were mostly too high, most of all in the magnets Fe and FeSn, at 1.7 and 2.6 times the measured."}, "notes": ["BoltzTraP2 interpolated the bands from 525 irreducible k-points. The sums over the Fermi surface are at 300 K, without spin–orbit coupling. The plasma frequency is Drude's, unscreened. All electrons are taken to have one mean free path λ, which isn't calculated. Correlations that make electrons heavier are left out.", "These are the figures of the magnetic order that is given, and can change much with that order."], "caution": "The crystal's structure or ground state is in some doubt; see the notes after the results.", "structure": {"cell": {"a": 3.949, "c": 7.887}, "sites": [["Zr", "1a", 0, 0, 0], ["Ti", "1b", 0, 0, 0.5], ["Pd", "1c", 0.5, 0.5, 0], ["Pd", "1d", 0.5, 0.5, 0.5], ["Pd", "4i", 0, 0.5, 0.2565]], "relaxed_in": "r²SCAN", "starting_structure": "a calculated one from the Alexandria database"}, "values": {"plasma_frequency_eV": 2.35, "rms_fermi_velocity_1e5_m_per_s": 3.84, "resistivity_times_mean_free_path_1e-16_ohm_m2": 42.0, "lowest_plasma_frequency_eV": 2.01, "highest_plasma_frequency_eV": 2.51, "resistivity_times_mean_free_path_along_best_axis_1e-16_ohm_m2": 35.1, "resistivity_times_mean_free_path_along_worst_axis_1e-16_ohm_m2": 69.6}, "ground_state": {"method": "r²SCAN", "program": "dft", "energy_above_hull_meV_per_atom": 17, "magnetic_order": "antiferromagnetic", "kind_of_order_is_decided_in_this_method": false}, "notes_on_the_results": {"notes": ["The plasma frequency is 2.51 eV in the ab plane and 2.01 along c, with a root mean square of 2.35. On their own k-mesh, these sums have 0.22 states per eV and atom at the Fermi level.", "The resistivity times λ is 35.1 × 10⁻¹⁶ Ω m² in the ab plane and 69.6 along c, with a harmonic mean of 42.0.", "The remaining notes are on the crystal's structure and ground state.", "The magnetic order is undecided, since the lowest states are too close to rank with confidence. DFT often gives a metal weak moments that the real one lacks, so this one's may not be real."]}, "run_times": {"this_property": ["r²SCAN single point with band energies, 11 runs (16 atoms, 400 k-points, spin-polarised): from 31 s (bands at 38 k-points) to 73 s (bands at 262 k-points) on 16 vCPUs (AMD EPYC), summing to 11 min.", "BoltzTraP2, band interpolation and Boltzmann transport, 4 runs (16 atoms, 20 bands): from 12 s (210 irreducible k-points) to 19 s (525 irreducible k-points) on 4 vCPUs (AMD EPYC), summing to 58 s.", "Together these used 2.9 vCPU-hours."]}}